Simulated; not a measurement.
{"formula": "AuSnAsTe3", "space_group": "P2_1/m", "property": "orbital make-up of the electronic states", "method": {"name": "r²SCAN+rVV10, with Löwdin's projections of the states", "program": "our DFT code", "known_error": "In our tests on 61 crystals, our DFT code and VASP agreed within 0.05 eV on a centre and 1 point on a share nine times in ten, but another choice of orbitals often changes a share by 10 to 60% of itself, and typically moves a centre by 0.1 eV, or by 0.3 for an early metal's d and 0.7 for a metal's p."}, "notes": ["Our DFT code projects the states on free atoms' orbitals, made orthogonal by Löwdin's method, and our own script averages over energy, so counts and shares are approximate.", "A shell's centre is the mean energy of the middle 80% of its filled states, over all its element's atoms, and its marks are the means around their 10% and 90% points. Its count includes its share of the bonds, so a formally empty shell has one too.", "Energies are from the valence-band top, and states are counted down to −12 eV, or −17 for Sn 5s, Sn 5p, As 4s, As 4p, Te 5s and Te 5p. A shell may have gaps between its marks, so its centre is a mean and needn't be a level. Weight in a distant band can pull a mark far out, and the centre too.", "The shares of the highest filled and the lowest empty state are means over any states that are degenerate with them. Those within 0.3 eV can differ, since a flatter band nearby can outweigh that state.", "The rest of the states lies in shells that aren't named, such as most elements' outer s, or in no orbital, as between the atoms. Most metals' empty p shells aren't projected on, so their neighbours' counts and shares take in part of that weight.", "These states are calculated without spin–orbit coupling, which would split Au 5d, Sn 5p and Te 5p.", "The remaining notes are on the crystal's structure and ground state.", "Without spin–orbit coupling, a narrow gap in r²SCAN+rVV10 of a compound of Sb, Te, Hg or Tl can be too wide as well as too narrow."], "values": {"filled_shells": {"Au 5d": {"electrons_per_atom": 9.7, "centre_eV": -4.41, "lower_mark_eV": -5.7, "upper_mark_eV": -2.4}, "Sn 5s": {"electrons_per_atom": 1.9, "centre_eV": -6.25, "lower_mark_eV": -9.1, "upper_mark_eV": -1.4}, "Sn 5p": {"electrons_per_atom": 2.0, "centre_eV": -3.69, "lower_mark_eV": -10.2, "upper_mark_eV": -1.1}, "As 4s": {"electrons_per_atom": 1.9, "centre_eV": -10.66, "lower_mark_eV": -13.6, "upper_mark_eV": -3.2}, "As 4p": {"electrons_per_atom": 3.0, "centre_eV": -4.06, "lower_mark_eV": -9.3, "upper_mark_eV": -1.7}, "Te 5s": {"electrons_per_atom": 1.9, "centre_eV": -11.17, "lower_mark_eV": -12.8, "upper_mark_eV": -6.3}, "Te 5p": {"electrons_per_atom": 4.2, "centre_eV": -2.78, "lower_mark_eV": -6.2, "upper_mark_eV": -0.6}}, "shares_within_0.3_eV_of_the_valence_band_top_percent": {"Te 5p": 74, "Au 5d": 7, "Sn 5s": 7, "As 4s": 3, "Sn 5p": 3, "As 4p": 2, "Te 5s": 1, "the rest": 3}, "shares_within_0.3_eV_of_the_conduction_band_bottom_percent": {"Sn 5p": 41, "Te 5p": 22, "As 4p": 19, "Au 5d": 4, "Te 5s": 3, "Sn 5s": 1, "the rest": 10}, "shares_of_the_highest_filled_state_percent": {"Te 5p": 74, "Au 5d": 8, "Sn 5s": 8, "As 4s": 5, "Sn 5p": 2, "As 4p": 1, "the rest": 2}, "shares_of_the_lowest_empty_state_percent": {"Sn 5p": 45, "Te 5p": 17, "As 4p": 16, "Te 5s": 6, "Au 5d": 4, "the rest": 12}}, "structure": {"cell": {"a": 8.298, "b": 4.202, "c": 9.796, "beta": 101.61}, "sites": [["Au", "2e", 0.0708, 0.25, 0.0912], ["Sn", "2e", 0.186, 0.25, 0.8017], ["As", "2e", 0.6679, 0.25, 0.6234], ["Te", "2e", 0.0972, 0.25, 0.3713], ["Te", "2e", 0.5768, 0.25, 0.3478], ["Te", "2e", 0.71, 0.25, 0.9663]], "relaxed_in": "r²SCAN+rVV10", "starting_structure": "a calculated one from the Alexandria database"}, "ground_state": {"method": "r²SCAN+rVV10", "program": "our DFT code", "energy_above_hull_meV_per_atom": 97, "magnetic_order": "none"}, "run_times": {"this_property": ["Our DFT code, r²SCAN+rVV10 single point with density of states (12 atoms, 84 k-points, 546-point k-mesh for the density of states): 35 s on 16 vCPUs (AMD EPYC)."]}}